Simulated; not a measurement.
{"step": "SiCl4* → SiCl3* + Cl*", "covered_by": "CH2CHCH2*, 2 in the cell, or 1.7 a nm²", "face": "NiSi(111)", "about": "Part of a network of reactions for the thermal atomic layer deposition of NiSi on itself. The slab was cut from the crystal at rev-vdW-DF2's lattice (a = 5.156, b = 3.364, c = 5.600 Å), and is 8.2 Å thick, with its lowest 57% of atoms held and Ni and Si outermost. In rev-vdW-DF2 it had the lowest surface energy, by only 1 to 3%, of 39 endings of 9 low-index faces that aren't polar, each in its smallest cell, at chemical potentials midway between those of the film's equilibria with its two neighbouring solids. In rev-vdW-DF2's tests of this slab with Cl, CO and an adatom, a finer k-mesh than the energies' moved an energy of adsorption by up to 0.01 eV (0.8%), a wider cell (where the site was the same) by 0.009 eV (0.7%), and more held layers by 0.03 eV (2.3%), where the percentages are of those energies' mean size.", "method": "Plane-wave PAW DFT in our DFT code. rev-vdW-DF2 made the structures and vibrations, from starts that learned potentials proposed, and r²SCAN+rVV10, optB88-vdW and RPBE are single points on those structures. optB88-vdW is close kin to rev-vdW-DF2, so their agreement shows little. RPBE has no dispersion, so it binds large fragments too weakly, to the slab and to each other. A star marks what is adsorbed. Energies are electronic, with no zero-point energy unless they say so. PET-MAD ran with D3 dispersion. The slab is Ni42Si48, with its lowest 51 atoms held, in a cell of 1.16 nm² by 27.5 Å, with a dipole correction. Its k-mesh is 2×2 shifted for structures and 3×3 shifted for energies, which are extrapolated from a Gaussian smearing of 0.2 eV. Each energy had a search for lower electronic states. rev-vdW-DF2's also tested for a magnet, and the other methods have spin only where it found one. In a bond or a structure the slab's atoms are marked (s) and the layer's (l), and z is from the slab's highest atom under the layer alone. Atoms count as bonded within 1.22 times the sum of their covalent radii plus 0.1 Å, and hollows of different stacking aren't told apart. Wavenumbers are with the slab held still, so by the reduced mass the stretch of a bond to one of its atoms is too low, by up to about half where that atom is much the lighter. The layer is held still too, so the stretch of a heavy atom's bond to one of its light atoms can be several times too low. The layer's copies are spectators, and whatever the equation names is added to them. Every structure has that same count, which stay whole on the slab but are arranged anew, and its energy is taken against the layer alone, as its own search arranged it, which needn't be the lowest way. What is added can squeeze the spectators into the rest of a small cell, which can cost more than on a wide face at this coverage. Only a metal atom that is added, bare or in a complex, may bond to spectators, and not if one of its ligands is their like. Any other bond to one counts as another species, and so as another step. Whether such a layer would form, or last at a process's temperature, isn't tested here. Each reactant and product is at its lowest found, in a cell of its own with the whole layer. But SiCl4* was sought by landing the free molecule, so a lower form may lie behind a barrier. A path may pass through such a form, and the values still count from the given one.", "the_layer_alone_in_rev-vdW-DF2": {"copies_by_their_bonds": {"C to 1 Si (×3)": 2}}, "search": "The learned potential PET-MAD began 18 scans and 40 guesses with the bonds half made, tried tops in 80 further arrangements of the spectators, and refined the lowest. DFT tried 1 of its lowest paths, and a lower one may exist. Moves between sites, of the spectators too, are taken to be faster than the step.", "known_errors": ["Against 15 barriers of small molecules on Ru, Rh, Ir and NiAl, derived from measurements (three are those of functionals that match molecular beams, one of them RPBE), the mean absolute error was 0.41 eV (46% of the mean size) in rev-vdW-DF2, 0.50 (55%) in r²SCAN+rVV10, 0.35 (39%) in optB88-vdW and 0.16 (18%) in RPBE. On average rev-vdW-DF2 put the 7 from the gas 0.56 eV (77%) too low, the 5 splittings on the surface 0.29 eV (31%) too low and the 3 recombinations 0.28 eV (22%) too high. In rev-vdW-DF2, 29 differences between them of over 0.2 eV (0.87 on average) were 58% off, and 86% had the right sign. So rev-vdW-DF2 missed our pass mark (0.2 eV and 25%, with differences under 50% off and 85% right in sign). RPBE met it. Trends between faces are barely tested. No measured case had a halogen, a precursor or a large ligand, or was on Mo or a silicide.", "That check is of clean faces. Among spectators only two values were checked, water's binding among O on Ru and CO's barrier to burning among O on Rh (with 0.44 of a layer, against the measured 0.5), and the mean absolute error was 0.18 eV (20% of the mean size) in rev-vdW-DF2, 0.33 (37%) in r²SCAN+rVV10, 0.18 (21%) in optB88-vdW and 0.27 (30%) in RPBE. These are too few for a pass.", "A lower arrangement may exist. A fragment that is no step's reactant has seldom had such a start.", "Of 161 random states and tops on covered faces, a search twice as long from another seed found one lower by over 0.1 eV for 29 (18%), by 1.12 eV at most, and only a higher one for 25. It found one for 1 of the 2 that had none.", "In 14 random cases with no spin in the narrower cells, VASP's r²SCAN+rVV10 gave the saddles' heights over their two ends within 0.008 eV of this program's on average (1.0% of their mean size), and 0.04 eV at worst."], "outcome": "The top is a saddle that was converged on DFT's forces, with a negative curvature along its mode. DFT relaxations from its two sides gave the structures before and after it. Those could stop at 0.05 eV/Å, so either may be a shelf and no true minimum. It's the highest point of a path of several stages, not all of which DFT followed. The reactants are still whole on both sides of this saddle, so it only changes how they're bound. ", "top_above_the_reactants_eV": {"covered": {"rev-vdW-DF2": 0.45, "r²SCAN+rVV10": 0.54, "optB88-vdW": 0.46, "RPBE": 0.84, "range": "0.39 eV, 68% of their mean size (0.09 eV without RPBE)"}, "clean": {"rev-vdW-DF2": 0.52, "r²SCAN+rVV10": 0.6, "optB88-vdW": 0.55, "RPBE": 0.81}}, "top_above_the_free_molecule_eV": {"covered": {"rev-vdW-DF2": -0.01, "r²SCAN+rVV10": 0.05, "optB88-vdW": -0.14, "RPBE": 1.11, "range": "1.25 eV, 382% of their mean size (0.19 eV without RPBE)", "signs": "differ"}, "clean": {"rev-vdW-DF2": 0.11, "r²SCAN+rVV10": 0.17, "optB88-vdW": 0.03, "RPBE": 1.05}}, "rise_of_the_top_from_the_clean_face_eV": {"rev-vdW-DF2": -0.13, "r²SCAN+rVV10": -0.11, "optB88-vdW": -0.17, "RPBE": 0.06, "range": "0.23 eV, 196% of their mean size (0.06 eV without RPBE)", "signs": "differ, but only by RPBE's"}, "rates": {"about": "By transition-state theory, at kT/h over the highest in free energy of the top and the two sides, with no tunnelling, diffusion or count of equivalent paths. Where two fragments meet, a constant is per site, and is to be multiplied by both coverages. The adsorbate's atoms vibrate harmonically on a rigid slab, with imaginary modes and those under 50 cm⁻¹ raised to that, which understates the entropy of what is loosely bound. They leave out the layer's own vibrations and the entropy of its arrangements. The products apart have no energy here, so no rise to them is counted.", "°C": [200, 300, 400], "forward": {"rev-vdW-DF2_zero_point_change_to_the_top_eV": -0.02, "rev-vdW-DF2_prefactor_over_the_top_at_300_°C_per_s": "1.7e+12", "log10_rate_constant_per_s": {"rev-vdW-DF2": [7.7, 8.5, 9.1], "r²SCAN+rVV10": [6.7, 7.7, 8.4], "optB88-vdW": [7.6, 8.4, 9.0], "RPBE": [3.5, 5.0, 6.1], "range": [4.2, 3.5, 3.0], "range_without_RPBE": [1.0, 0.8, 0.7]}}, "from_the_gas": {"about": "Of an ideal gas that is trapped at every collision, and then either leaves or takes this step, on 15 sites a nm². It assumes a free way to where the path begins, which may be a ready hole in the layer, so the real chance may be orders of magnitude lower.", "collisions_per_site_and_s_at_10_Pa": [6200.0, 5600.0, 5200.0], "log10_chance_per_collision_if_the_way_in_is_free": {"rev-vdW-DF2": [-3.7, -3.5, -3.4], "r²SCAN+rVV10": [-4.4, -4.1, -3.9], "optB88-vdW": [-2.3, -2.4, -2.4], "RPBE": [-15.6, -13.3, -11.7], "range": [13.3, 10.9, 9.3], "range_without_RPBE": [2.1, 1.7, 1.5]}}}, "in_rev-vdW-DF2": {"apart": {"SiCl4*": "it lies clear of the slab", "Cl*": "Cl to 1 Si"}, "along_the_path": {"before": {"eV_against_the_top_on_the_structures_mesh": -0.46, "parting_Si2–Cl4_Å": 2.04, "bonded": "it lies clear of the slab"}, "top": {"eV_against_the_top_on_the_structures_mesh": 0.0, "parting_Si2–Cl4_Å": 2.1, "bonded": "no bond to the slab"}, "after": {"eV_against_the_top_on_the_structures_mesh": -0.78, "parting_Si2–Cl4_Å": 2.87, "bonded": "Si to 1 Si; Cl to 1 Ni"}}, "at_the_top": {"bonds_to_the_slab_Å": "none, and the nearest contact is 2.95 Å", "own_bonds_Å": {"Cl1–Si2": 2.09, "Si2–Cl3": 2.09, "Si2–Cl4": 2.1, "Si2–Cl5": 2.09}, "bader_charge_e": -0.29, "bader_charges_e": {"Cl1": -0.73, "Si2": 2.6, "Cl3": -0.72, "Cl4": -0.72, "Cl5": -0.72}, "work_function_eV": {"the_layer_alone": 4.2, "with_it": 4.95}, "wavenumbers_cm-1": "106i 32 35 47 58 74 123 129 144 213 215 326 460 508 527", "to_the_nearest_spectators_Å": ["Cl4–H(l) 2.71", "Cl3–H(l) 2.88"], "structure_Å": "Cl1 0.00 0.00 2.54; Si2 1.89 -0.76 3.02; Cl3 3.59 0.45 2.99; Cl4 2.22 -2.80 2.68; Cl5 1.63 -0.86 5.09; H(l) 4.38 -4.39 2.27; H(l) 6.04 -0.44 1.78"}}, "notes": ["In RPBE the reactant lies above the free molecule at this structure, so barriers and rates from that state mean little there."], "run_times": ["a search for a fragment's layers with the learned potential PET-MAD (154 atoms): 4,420 s on 16 vCPUs (AMD EPYC).", "anneals by molecular dynamics, and relaxations with a learned potential, and not DFT (106 atoms): 54 s on one shared H100.", "relaxations with a learned potential, and not DFT (106 atoms): 1 s on one shared H100.", "rev-vdW-DF2 relaxation of a slab in our DFT code, 2 runs (106 atoms): 80 to 127 s each on 16 vCPUs (AMD EPYC).", "rev-vdW-DF2 single point on a slab in our DFT code, with a search for lower electronic states, 3 runs (106 to 111 atoms): 76 to 421 s each on 16 vCPUs (AMD EPYC, Intel Xeon).", "a search for a fragment's poses with the learned potential PET-MAD (95 atoms): 1,027 s on 16 vCPUs (AMD EPYC).", "a search for a step's saddles with the learned potential PET-MAD, 2 runs (95 to 111 atoms): 1,220 to 3,877 s each on 16 vCPUs (AMD EPYC, Intel Xeon).", "a search for a fragment's poses among spectators with the learned potential PET-MAD (111 atoms): 331 s on 16 vCPUs (AMD EPYC).", "rev-vdW-DF2 search for a saddle and its ends in our DFT code, with the learned potential PET-MAD choosing the steps (111 atoms): 4,033 s on 16 vCPUs (Intel Xeon).", "r²SCAN+rVV10 single point on a slab in our DFT code, with a search for lower electronic states, 2 runs (106 to 111 atoms): 193 to 264 s each on 16 vCPUs (AMD EPYC, Intel Xeon).", "optB88-vdW single point on a slab in our DFT code, with a search for lower electronic states, 2 runs (106 to 111 atoms): 52 to 143 s each on 16 vCPUs (AMD EPYC, Intel Xeon).", "RPBE single point on a slab in our DFT code, with a search for lower electronic states, 2 runs (106 to 111 atoms): 49 to 72 s each on 16 vCPUs (AMD EPYC).", "rev-vdW-DF2 force constants of an adsorbate by finite differences in our DFT code (111 atoms): 666 s on 16 vCPUs (Intel Xeon)."]}